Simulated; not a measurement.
{"formula": "Mg6Al7", "space_group": "R-3m", "property": "orbital make-up of the electronic states", "method": {"name": "r²SCAN, with Löwdin's projections of the states", "program": "our DFT code", "known_error": "In our tests on 61 crystals, our DFT code and VASP agreed within 0.05 eV on a centre and 1 point on a share nine times in ten, but another choice of orbitals often changes a share by 10 to 60% of itself, and typically moves a centre by 0.1 eV, or by 0.3 for an early metal's d and 0.7 for a metal's p."}, "notes": ["Our DFT code projects the states on free atoms' orbitals, made orthogonal by Löwdin's method, and our own script averages over energy, so counts and shares are approximate.", "A shell's centre is the mean energy of the middle 80% of its filled states, over all its element's atoms, and its marks are the means around their 10% and 90% points. Its count includes its share of the bonds, so a formally empty shell has one too.", "Energies are from the Fermi level, and states are counted down to −17 eV. A shell may have gaps between its marks, so its centre is a mean and needn't be a level. Weight in a distant band can pull a mark far out, and the centre too.", "Densities of states are of both spins, and are converged to about 5%, except beside narrow peaks and in dips. Those at the Fermi level are averaged over about 0.1 eV, so beside a steep edge they take in its tail."], "caution": "Some of these results are doubtful; see the notes after them.", "values": {"filled_shells": {"Al 3p": {"electrons_per_atom": 2.7, "centre_eV": -3.68, "lower_mark_eV": -7.4, "upper_mark_eV": -0.8}}, "states_at_the_fermi_level_per_eV_per_atom": 0.37, "mean_states_per_eV_per_atom_in_ranges_from_the_fermi_level": {"−1.5 to 0 eV": 0.37, "−0.3 to 0 eV": 0.39, "0 to 0.3 eV": 0.37, "0 to 1.5 eV": 0.4}, "shares_at_the_fermi_level_percent": {"Al 3p": 47, "the rest": 53}, "states_at_the_fermi_level_per_eV_per_atom_of_its_element": {"Al 3p": 0.33}}, "structure": {"cell": {"a": 5.403, "c": 29.415}, "sites": [["Mg", "6c", 0, 0, 0.1656], ["Mg", "6c", 0, 0, 0.3488], ["Mg", "6c", 0, 0, 0.4515], ["Al", "3a", 0, 0, 0], ["Al", "18h", 0.1653, 0.8347, 0.7424]], "relaxed_in": "r²SCAN", "starting_structure": "a calculated one from the Alexandria database"}, "ground_state": {"method": "r²SCAN", "program": "our DFT code", "energy_above_hull_meV_per_atom": 4, "magnetic_order": "none"}, "notes_on_the_results": {"notes": ["Within 1.5 eV of the Fermi level the density of states, per eV and atom and averaged over about 0.1 eV, is highest (0.45) at the upper end of that range. Within 1.5 eV of the Fermi level it is lowest (0.31) at −1.35 eV.", "The rest of the states lies in shells that aren't named, such as most elements' outer s, or in no orbital, as between the atoms. At the Fermi level it is so large that the named shells are a poor description. Most metals' empty p shells aren't projected on, so their neighbours' counts and shares take in part of that weight."]}, "run_times": {"this_property": ["Our DFT code, r²SCAN single point with density of states (13 atoms, 8×8×8 k-mesh, 14×14×14 k-mesh for the density of states): 21 s on 16 vCPUs (AMD EPYC)."]}}